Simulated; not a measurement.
{"material": "Ni₅Ga₃ on 3C-SiC(001)", "family": "contacts to silicon carbide", "design": {"semiconductor": "3C-SiC", "face": "(001)", "contact": "Ni5Ga3"}, "name": "Ni₅Ga₃ on 3C-SiC(001)", "semiconductor": "3C-SiC", "semiconductor_face": "(001)", "contact": "Ni5Ga3", "contact_structure": "relaxed from COD 1523251", "contact_space_group": "Cmmm", "spin": "none, so any magnetic order is left out", "terminating_element": null, "segregated_element": null, "method": "Periodic cells of alternating semiconductor and contact, each with two interfaces and its own orientation of the contact, which takes the strain. The learned potential PET-MAD chose each cell's endings and arrangement. Our DFT code then relaxed all but the semiconductor's middle in r²SCAN (PAW, 480 eV). A barrier joins r²SCAN's Fermi level to the bulk's HSE06 band edges through the electrostatic potential in that middle, with spin–orbit coupling in the valence edge. It and the interface energy are means of the cell's two interfaces. The interface energy is against the bulk semiconductor and the strained contact, whose strain energy is the learned potential's, at the chemical potentials given, which are in the middle of any range that is left free, and against the pure element for any added atoms. That with no reservoir has each cell at the potentials that favour it least, of those that the two crystals allow. A relaxation has settled once its forces are under 0.12 eV/Å and the next step promises under 0.03 eV, or once they are under 0.35 eV/Å and two steps have gained under 0.03 eV.", "check_against_measurements": {"summary": "This method failed its comparison with measurements on such contacts. Against 8 published barriers of cleanly laid or reacted contacts on bare 6H-SiC, it was 0.39 eV off (root mean square), and 0.18 eV too high on average. Seven more, on oxygen-covered 3C-SiC, were 0.71 eV too low. Over all 15, the difference between two contacts was 0.51 eV off, which is worse than the 0.41 eV of predicting none, and had the right sign in only 12 of 23 pairs that differ by 0.2 eV or more. Most compounds, and interface energies, are unchecked. The calculated gaps are 0.11 to 0.14 eV under the measured ones in Hara's thesis (Kyoto University). So these values are this method's, and aren't known to be a real contact's.", "properties": {}}, "notes": ["every interface is clean and at 0 K; the search lets the outer 3 to 4 Å of each crystal mix, which for a reactive metal can take up most or all of the contact, as that may be only 11 Å thick", "the search is short and can miss the lowest arrangement, and the barriers have no image lowering or band bending", "the k-mesh is shifted to leave out the zone's centre, so states at a band's very edge aren't sampled; a negative barrier means that the Fermi level lies in the band, and its size is rough", "VASP supplied the band edges' small steps from the k-mesh to the true extrema, and the spin–orbit shift"], "electron_barrier_eV": 0.73, "hole_barrier_eV": 1.49, "hse06_band_gap_eV": 2.22, "interface_energy_J_per_m2": 1.46, "interface_energy_with_no_reservoir_J_per_m2": 1.87, "values_are": "means over the cells", "cells_without_a_result": 0, "barrier_standard_error_eV": 0.16, "barrier_standard_error_is": "from the 0.27 eV by which such a contact's cells usually scatter", "chemical_potentials_against_the_elements_eV": {"Si": -0.36, "C": -0.36, "Ni": -0.29, "Ga": -0.48}, "cells": [{"contact_face": "(110)", "contact_strains_percent": [4.5, -1.9], "area_angstrom2": 75.8, "formula": "C80Ga32Ni55Si88", "electron_barrier_eV": 0.79, "hole_barrier_eV": 1.44, "interface_energy_J_per_m2": 1.5, "k_mesh": [4, 2, 1], "largest_force_eV_per_angstrom": 0.045, "relaxation_settled": true, "thickest_mixed_layer_angstrom": 0.0, "contact_atoms": 87, "contact_atoms_over_3.6_angstrom_from_the_semiconductors": 56, "structure_from_the_learned_potential": {"lattice_angstrom": [[-6.157, 0.0, 0.0], [-3.079, -12.314, 0.0], [2.184, -3.205, 37.239]], "species": ["Ni", "Ni", "Ni", "Ga", "Ni", "Ga", "Ga", "Ga", "Ni", "Ga", "Ga", "Ga", "Ga", "Ni", "Ni", "Ni", "Ni", "Ni", "Ni", "Ni", "Ni", "Ni", "Ni", "Si", "Si", "Si", "Si", "Si", "Si", "Si", "Si", "C", "C", "C", "C", "C", "C", "C", "C", "Si", "Si", "Si", "Si", "Si", "Si", "Si", "Si", "C", "C", "C", "C", "C", "C", "C", "C", "Si", "Si", "Si", "Si", "Si", "Si", "Si", "Si", "C", "C", "C", "C", "C", "C", "C", "C", "Si", "Si", "Si", "Si", "Si", "Si", "Si", "Si", "C", "C", "C", "C", "C", "C", "C", "C", "Si", "Si", "Si", "Si", "Si", "Si", "Si", "Si", "C", "C", "C", "C", "C", "C", "C", "C", "Si", "Si", "Si", "Si", "Si", "Si", "Si", "Si", "C", "C", "C", "C", "C", "C", "C", "C", "Si", "Si", "Si", "Si", "Si", "Si", "Si", "Si", "C", "C", "C", "C", "C", "C", "C", "C", "Si", "Si", "Si", "Si", "Si", "Si", "Si", "Si", "C", "C", "C", "C", "C", "C", "C", "C", "Si", "Si", "Si", "Si", "Si", "Si", "Si", "Si", "C", "C", "C", "C", "C", "C", "C", "C", "Si", "Si", "Si", "Si", "Si", "Si", "Si", "Si", "C", "C", "C", "C", "C", "C", "C", "C", "Si", "Si", "Si", "Si", "Si", "Si", "Si", "Si", "Ni", "Ni", "Ni", "Ni", "Ni", "Ni", "Ni", "Ni", "Ga", "Ga", "Ga", "Ga", "Ga", "Ga", "Ga", "Ga", "Ni", "Ni", "Ni", "Ni", "Ni", "Ni", "Ni", "Ni", "Ga", "Ga", "Ga", "Ga", "Ni", "Ni", "Ni", "Ni", "Ni", "Ni", "Ni", "Ni", "Ga", "Ga", "Ga", "Ga", "Ni", "Ni", "Ni", "Ni", "Ga", "Ga", "Ga", "Ga", "Ni", "Ni", "Ni", "Ni", "Ni", "Ni", "Ni", "Ni", "Ga", "Ga", "Ga", "Ga", "Ni", "Ni", "Ni", "Ni"], "cartesian_positions_angstrom": [[-6.476, -4.546, -14.455], [-2.637, -1.464, -14.389], [-4.122, -7.656, -14.436], [-6.025, -9.213, -14.314], [-8.076, -10.596, -14.282], [-2.334, -6.006, -14.247], [-3.75, -12.226, -14.174], [-4.581, -3.019, -13.973], [-7.906, -8.264, -13.346], [-4.19, -0.144, -13.023], [-5.087, -5.965, -13.078], [-1.564, -3.122, -13.001], [-3.882, -9.385, -12.799], [-1.947, -0.239, -12.219], [-7.309, -5.976, -12.249], [-6.325, -10.446, -12.113], [-5.871, -7.962, -12.09], [-6.036, -1.514, -12.07], [-3.22, -4.644, -12.074], [-5.756, -4.01, -12.025], [-2.957, -11.28, -11.996], [-3.466, -2.126, -11.992], [-3.308, -7.189, -11.996], [-7.686, -7.646, -10.53], [-4.653, -10.818, -10.469], [-1.519, -4.608, -10.433], [-1.547, -1.56, -10.414], [-7.697, -10.771, -10.366], [-4.605, -7.677, -10.3], [-4.699, -1.571, -10.285], [-4.556, -4.575, -10.284], [-7.705, -9.198, -9.328], [-4.607, -9.258, -9.291], [-7.67, -6.149, -9.288], [-1.538, -3.083, -9.276], [-1.566, -0.014, -9.27], [-4.621, 0.002, -9.246], [-4.619, -6.136, -9.221], [-4.617, -3.072, -9.159], [-6.162, -9.229, -8.214], [-3.072, -9.232, -8.205], [-3.102, -12.309, -8.178], [-3.048, -6.152, -8.178], [-3.079, -0.002, -8.168], [-6.168, -6.147, -8.165], [-3.059, -3.071, -8.141], [-6.176, -3.082, -8.14], [-6.165, -10.762, -7.1], [-3.079, -10.765, -7.096], [-6.158, -7.7, -7.097], [-3.072, -7.699, -7.097], [-6.171, -1.53, -7.075], [-3.065, -4.62, -7.072], [-3.073, -1.531, -7.065], [-6.168, -4.62, -7.06], [-4.616, -7.697, -6.004], [-4.621, -10.763, -6.002], [-7.699, -10.771, -5.999], [-7.694, -7.702, -5.997], [-4.615, -4.62, -5.989], [-4.622, -1.536, -5.99], [-1.541, -1.53, -5.977], [-1.54, -4.621, -5.973], [-7.697, -9.236, -4.901], [-1.539, -6.164, -4.896], [-1.54, -3.075, -4.892], [-4.618, -9.231, -4.904], [-4.617, -6.16, -4.903], [-4.618, -3.078, -4.901], [-4.619, 0.004, -4.902], [-1.54, 0.012, -4.899], [-6.157, -12.314, -3.81], [-6.157, -9.236, -3.81], [-6.157, -6.157, -3.81], [-3.079, -12.314, -3.81], [-3.079, -9.236, -3.81], [-3.079, -6.157, -3.81], [-3.079, -3.079, -3.81], [-6.157, -3.079, -3.81], [-6.157, -10.775, -2.721], [-6.157, -7.696, -2.721], [-6.157, -4.618, -2.721], [-3.079, -10.775, -2.721], [-3.079, -7.696, -2.721], [-3.079, -4.618, -2.721], [-3.079, -1.539, -2.721], [-6.157, -1.539, -2.721], [-1.539, -1.539, -1.633], [-4.618, -10.775, -1.633], [-4.618, -7.696, -1.633], [-4.618, -1.539, -1.633], [-7.696, -10.775, -1.633], [-7.696, -7.696, -1.633], [-1.539, -4.618, -1.633], [-4.618, -4.618, -1.633], [-1.539, 0.0, -0.544], [-4.618, -9.236, -0.544], [-4.618, -6.157, -0.544], [-4.618, 0.0, -0.544], [-7.696, -9.236, -0.544], [-1.539, -6.157, -0.544], [-1.539, -3.079, -0.544], [-4.618, -3.079, -0.544], [-6.157, -3.079, 0.544], [-3.079, -12.314, 0.544], [-3.079, -9.236, 0.544], [-3.079, -3.079, 0.544], [-6.157, -12.314, 0.544], [-6.157, -9.236, 0.544], [-6.157, -6.157, 0.544], [-3.079, -6.157, 0.544], [-6.157, -1.539, 1.633], [-3.079, -10.775, 1.633], [-3.079, -7.696, 1.633], [-3.079, -1.539, 1.633], [-6.157, -10.775, 1.633], [-6.157, -7.696, 1.633], [-6.157, -4.618, 1.633], [-3.079, -4.618, 1.633], [-4.618, -4.618, 2.721], [-4.618, -1.539, 2.721], [-7.696, -10.775, 2.721], [-1.539, -4.618, 2.721], [-1.539, -1.539, 2.721], [-4.618, -10.775, 2.721], [-4.618, -7.696, 2.721], [-7.696, -7.696, 2.721], [-4.618, -3.079, 3.81], [-7.696, -12.314, 3.81], [-7.696, -9.236, 3.81], [-1.539, -3.079, 3.81], [-4.618, -12.314, 3.81], [-4.618, -9.236, 3.81], [-4.618, -6.157, 3.81], [-1.539, -6.157, 3.81], [-3.078, -6.159, 4.9], [-3.078, -3.079, 4.899], [-6.156, -12.316, 4.9], [-6.157, -6.158, 4.9], [-6.157, -3.08, 4.898], [-3.078, -12.316, 4.9], [-3.078, -9.239, 4.9], [-6.157, -9.238, 4.9], [-6.156, -1.541, 5.988], [-3.08, -4.618, 5.987], [-6.158, -7.699, 5.988], [-6.155, -10.778, 5.992], [-3.08, -7.7, 5.99], [-3.077, -1.541, 5.991], [-3.077, -10.778, 5.992], [-6.158, -4.618, 5.99], [-4.617, -4.621, 7.078], [-4.618, -1.541, 7.079], [-1.543, -4.617, 7.078], [-4.62, -7.7, 7.08], [-1.535, -1.544, 7.08], [-7.696, -7.702, 7.079], [-7.694, -10.781, 7.083], [-4.616, -10.779, 7.084], [-1.546, -6.157, 8.163], [-4.62, -3.08, 8.167], [-1.53, -0.008, 8.172], [-7.692, -9.243, 8.172], [-4.622, -6.161, 8.17], [-4.618, -9.237, 8.174], [-4.615, -0.006, 8.178], [-1.54, -3.081, 8.176], [-6.168, -6.151, 9.252], [-3.067, -0.015, 9.26], [-3.074, -9.242, 9.26], [-3.08, -6.166, 9.258], [-3.086, -3.074, 9.262], [-6.151, -3.089, 9.264], [-6.155, -9.241, 9.268], [-9.232, -12.32, 9.274], [-6.178, -7.677, 10.333], [-3.098, -4.618, 10.33], [-6.132, -10.802, 10.343], [-6.144, -1.558, 10.356], [-3.07, -7.712, 10.346], [-3.075, -10.768, 10.355], [-6.164, -4.625, 10.356], [-3.076, -1.539, 10.364], [-4.632, -7.679, 11.409], [-7.671, -10.796, 11.431], [-1.571, -4.595, 11.433], [-1.522, -1.588, 11.46], [-4.617, -4.643, 11.474], [-4.618, -1.529, 11.497], [-4.61, -10.783, 11.496], [-7.694, -7.681, 11.495], [-4.945, -9.115, 13.083], [-7.331, -9.346, 13.11], [-1.125, -0.145, 13.16], [-1.903, -6.011, 13.146], [-4.493, -6.244, 13.144], [-7.851, -12.225, 13.166], [-1.653, -3.13, 13.186], [-4.535, -3.118, 13.187], [-6.191, -4.74, 13.764], [-3.04, -1.321, 13.756], [-3.052, -7.987, 13.84], [-3.087, -10.43, 13.833], [-5.679, -11.052, 14.4], [-6.559, -7.393, 14.371], [-5.918, -1.702, 14.569], [-3.325, -4.61, 14.628], [-5.087, -8.67, 15.546], [-7.243, -9.924, 15.633], [-7.47, -5.436, 15.65], [-9.068, -11.772, 15.636], [-3.685, -2.421, 15.671], [-1.738, -0.828, 15.712], [-3.234, -6.822, 15.79], [-5.504, -3.857, 15.813], [-5.327, -6.161, 16.653], [-1.494, -3.097, 16.593], [-6.915, -12.316, 16.595], [-3.061, -9.221, 16.669], [-3.336, -4.59, 17.096], [-5.664, -1.554, 17.045], [-4.927, -10.783, 16.921], [-7.207, -7.656, 16.93], [-7.114, -5.115, 18.026], [-3.263, -2.046, 18.027], [-8.684, -11.284, 17.985], [-4.838, -8.203, 17.98], [-2.882, -6.676, 18.195], [-5.202, -3.594, 18.206], [-1.364, -0.51, 18.087], [-6.748, -9.746, 18.044], [-4.806, -5.727, 19.167], [-0.97, -2.626, 19.162], [-6.35, -11.863, 19.096], [-2.49, -8.822, 19.097], [-2.84, -4.14, 19.486], [-5.132, -1.072, 19.417], [-4.39, -10.302, 19.428], [-6.702, -7.219, 19.432], [-6.876, -4.898, 20.453], [-3.022, -1.82, 20.485], [-8.413, -11.066, 20.417], [-4.57, -7.983, 20.415], [-2.643, -6.429, 20.696], [-4.964, -3.363, 20.655], [-1.085, -0.296, 20.511], [-6.489, -9.507, 20.536], [-4.734, -5.636, 21.579], [-0.914, -2.546, 21.606], [-6.246, -11.792, 21.504], [-2.437, -8.741, 21.484], [-2.759, -4.097, 21.908], [-5.042, -1.021, 21.81], [-4.306, -10.231, 21.911], [-6.652, -7.098, 21.887]]}, "structure_relaxed_in_r2scan": {"lattice_angstrom": [[-6.157, 0.0, 0.0], [-3.079, -12.314, 0.0], [2.166, -3.182, 37.24]], "species": ["Ni", "Ni", "Ni", "Ga", "Ni", "Ga", "Ga", "Ga", "Ni", "Ga", "Ga", "Ga", "Ga", "Ni", "Ni", "Ni", "Ni", "Ni", "Ni", "Ni", "Ni", "Ni", "Ni", "Si", "Si", "Si", "Si", "Si", "Si", "Si", "Si", "C", "C", "C", "C", "C", "C", "C", "C", "Si", "Si", "Si", "Si", "Si", "Si", "Si", "Si", "C", "C", "C", "C", "C", "C", "C", "C", "Si", "Si", "Si", "Si", "Si", "Si", "Si", "Si", "C", "C", "C", "C", "C", "C", "C", "C", "Si", "Si", "Si", "Si", "Si", "Si", "Si", "Si", "C", "C", "C", "C", "C", "C", "C", "C", "Si", "Si", "Si", "Si", "Si", "Si", "Si", "Si", "C", "C", "C", "C", "C", "C", "C", "C", "Si", "Si", "Si", "Si", "Si", "Si", "Si", "Si", "C", "C", "C", "C", "C", "C", "C", "C", "Si", "Si", "Si", "Si", "Si", "Si", "Si", "Si", "C", "C", "C", "C", "C", "C", "C", "C", "Si", "Si", "Si", "Si", "Si", "Si", "Si", "Si", "C", "C", "C", "C", "C", "C", "C", "C", "Si", "Si", "Si", "Si", "Si", "Si", "Si", "Si", "C", "C", "C", "C", "C", "C", "C", "C", "Si", "Si", "Si", "Si", "Si", "Si", "Si", "Si", "C", "C", "C", "C", "C", "C", "C", "C", "Si", "Si", "Si", "Si", "Si", "Si", "Si", "Si", "Ni", "Ni", "Ni", "Ni", "Ni", "Ni", "Ni", "Ni", "Ga", "Ga", "Ga", "Ga", "Ga", "Ga", "Ga", "Ga", "Ni", "Ni", "Ni", "Ni", "Ni", "Ni", "Ni", "Ni", "Ga", "Ga", "Ga", "Ga", "Ni", "Ni", "Ni", "Ni", "Ni", "Ni", "Ni", "Ni", "Ga", "Ga", "Ga", "Ga", "Ni", "Ni", "Ni", "Ni", "Ga", "Ga", "Ga", "Ga", "Ni", "Ni", "Ni", "Ni", "Ni", "Ni", "Ni", "Ni", "Ga", "Ga", "Ga", "Ga", "Ni", "Ni", "Ni", "Ni"], "cartesian_positions_angstrom": [[-6.485, -4.576, -14.477], [-2.629, -1.48, -14.417], [-4.114, -7.682, -14.457], [-6.016, -9.216, -14.293], [-8.07, -10.619, -14.285], [-2.316, -6.043, -14.231], [-3.754, -12.229, -14.144], [-4.58, -3.047, -13.973], [-7.909, -8.312, -13.322], [-4.182, -0.16, -13.012], [-5.095, -5.99, -13.091], [-1.562, -3.138, -12.996], [-3.888, -9.4, -12.772], [-1.946, -0.287, -12.213], [-7.315, -5.984, -12.237], [-6.349, -10.447, -12.119], [-5.867, -7.97, -12.087], [-6.025, -1.541, -12.093], [-3.224, -4.648, -12.104], [-5.75, -4.027, -12.04], [-2.973, -11.3, -11.969], [-3.479, -2.155, -11.99], [-3.304, -7.194, -12.001], [-7.686, -7.647, -10.507], [-4.667, -10.814, -10.46], [-1.512, -4.612, -10.428], [-1.546, -1.545, -10.396], [-7.691, -10.773, -10.354], [-4.604, -7.678, -10.296], [-4.695, -1.563, -10.284], [-4.56, -4.572, -10.29], [-7.704, -9.203, -9.326], [-4.612, -9.257, -9.291], [-7.669, -6.145, -9.281], [-1.536, -3.08, -9.284], [-1.57, -0.008, -9.261], [-4.624, 0.002, -9.25], [-4.613, -6.133, -9.232], [-4.616, -3.07, -9.167], [-6.163, -9.228, -8.21], [-3.074, -9.233, -8.201], [-3.102, -12.306, -8.177], [-3.049, -6.151, -8.178], [-3.083, -0.002, -8.161], [-6.164, -6.147, -8.165], [-3.059, -3.068, -8.143], [-6.174, -3.082, -8.142], [-6.167, -10.762, -7.098], [-3.08, -10.765, -7.095], [-6.155, -7.7, -7.096], [-3.072, -7.698, -7.098], [-6.169, -1.53, -7.078], [-3.064, -4.618, -7.076], [-3.072, -1.532, -7.063], [-6.166, -4.619, -7.064], [-4.615, -7.696, -6.001], [-4.622, -10.764, -6.001], [-7.7, -10.771, -5.998], [-7.694, -7.7, -5.998], [-4.615, -4.618, -5.99], [-4.621, -1.537, -5.989], [-1.54, -1.53, -5.978], [-1.538, -4.62, -5.976], [-7.697, -9.236, -4.903], [-1.539, -6.162, -4.899], [-1.539, -3.076, -4.895], [-4.618, -9.232, -4.905], [-4.617, -6.158, -4.905], [-4.618, -3.078, -4.901], [-4.619, 0.003, -4.904], [-1.54, 0.01, -4.901], [-6.157, -12.314, -3.81], [-6.157, -9.236, -3.81], [-6.157, -6.157, -3.81], [-3.079, -12.314, -3.81], [-3.079, -9.236, -3.81], [-3.079, -6.157, -3.81], [-3.079, -3.079, -3.81], [-6.157, -3.079, -3.81], [-6.157, -10.775, -2.721], [-6.157, -7.696, -2.721], [-6.157, -4.618, -2.721], [-3.079, -10.775, -2.721], [-3.079, -7.696, -2.721], [-3.079, -4.618, -2.721], [-3.079, -1.539, -2.721], [-6.157, -1.539, -2.721], [-1.539, -1.539, -1.633], [-4.618, -10.775, -1.633], [-4.618, -7.696, -1.633], [-4.618, -1.539, -1.633], [-7.696, -10.775, -1.633], [-7.696, -7.696, -1.633], [-1.539, -4.618, -1.633], [-4.618, -4.618, -1.633], [-1.539, 0.0, -0.544], [-4.618, -9.236, -0.544], [-4.618, -6.157, -0.544], [-4.618, 0.0, -0.544], [-7.696, -9.236, -0.544], [-1.539, -6.157, -0.544], [-1.539, -3.079, -0.544], [-4.618, -3.079, -0.544], [-6.157, -3.079, 0.544], [-3.079, -12.314, 0.544], [-3.079, -9.236, 0.544], [-3.079, -3.079, 0.544], [-6.157, -12.314, 0.544], [-6.157, -9.236, 0.544], [-6.157, -6.157, 0.544], [-3.079, -6.157, 0.544], [-6.157, -1.539, 1.633], [-3.079, -10.775, 1.633], [-3.079, -7.696, 1.633], [-3.079, -1.539, 1.633], [-6.157, -10.775, 1.633], [-6.157, -7.696, 1.633], [-6.157, -4.618, 1.633], [-3.079, -4.618, 1.633], [-4.618, -4.618, 2.721], [-4.618, -1.539, 2.721], [-7.696, -10.775, 2.721], [-1.539, -4.618, 2.721], [-1.539, -1.539, 2.721], [-4.618, -10.775, 2.721], [-4.618, -7.696, 2.721], [-7.696, -7.696, 2.721], [-4.618, -3.079, 3.81], [-7.696, -12.314, 3.81], [-7.696, -9.236, 3.81], [-1.539, -3.079, 3.81], [-4.618, -12.314, 3.81], [-4.618, -9.236, 3.81], [-4.618, -6.157, 3.81], [-1.539, -6.157, 3.81], [-3.078, -6.158, 4.901], [-3.079, -3.078, 4.9], [-6.156, -12.316, 4.901], [-6.158, -6.158, 4.901], [-6.157, -3.079, 4.9], [-3.079, -12.315, 4.901], [-3.078, -9.238, 4.901], [-6.157, -9.238, 4.901], [-6.156, -1.541, 5.989], [-3.079, -4.617, 5.988], [-6.158, -7.698, 5.989], [-6.155, -10.778, 5.992], [-3.079, -7.699, 5.991], [-3.077, -1.54, 5.993], [-3.077, -10.777, 5.993], [-6.159, -4.618, 5.992], [-4.617, -4.619, 7.08], [-4.619, -1.54, 7.082], [-1.544, -4.616, 7.081], [-4.62, -7.699, 7.08], [-1.535, -1.543, 7.083], [-7.696, -7.699, 7.082], [-7.694, -10.78, 7.085], [-4.616, -10.778, 7.086], [-1.546, -6.155, 8.164], [-4.619, -3.079, 8.168], [-1.528, -0.008, 8.172], [-7.691, -9.241, 8.172], [-4.621, -6.16, 8.168], [-4.619, -9.235, 8.174], [-4.616, -0.006, 8.178], [-1.54, -3.08, 8.18], [-6.166, -6.15, 9.249], [-3.066, -0.014, 9.257], [-3.075, -9.239, 9.257], [-3.081, -6.166, 9.258], [-3.089, -3.072, 9.265], [-6.149, -3.086, 9.266], [-6.156, -9.239, 9.271], [-9.232, -12.317, 9.276], [-6.179, -7.674, 10.338], [-3.102, -4.62, 10.337], [-6.131, -10.801, 10.344], [-6.143, -1.556, 10.365], [-3.073, -7.709, 10.348], [-3.073, -10.765, 10.352], [-6.159, -4.625, 10.356], [-3.076, -1.536, 10.364], [-4.633, -7.684, 11.399], [-7.671, -10.795, 11.415], [-1.564, -4.608, 11.413], [-1.527, -1.584, 11.455], [-4.621, -4.647, 11.486], [-4.615, -1.52, 11.498], [-4.607, -10.776, 11.494], [-7.698, -7.672, 11.498], [-4.942, -9.094, 13.085], [-7.34, -9.363, 13.114], [-1.11, -0.144, 13.156], [-1.9, -5.978, 13.148], [-4.523, -6.287, 13.186], [-7.844, -12.182, 13.176], [-1.711, -3.158, 13.174], [-4.502, -3.105, 13.184], [-6.185, -4.703, 13.759], [-3.033, -1.293, 13.749], [-3.028, -7.983, 13.85], [-3.11, -10.42, 13.847], [-5.687, -11.048, 14.38], [-6.573, -7.395, 14.364], [-5.887, -1.693, 14.57], [-3.333, -4.615, 14.638], [-5.071, -8.663, 15.527], [-7.229, -9.894, 15.616], [-7.465, -5.423, 15.653], [-9.039, -11.778, 15.623], [-3.655, -2.418, 15.662], [-1.712, -0.83, 15.714], [-3.237, -6.806, 15.786], [-5.495, -3.857, 15.825], [-5.33, -6.154, 16.637], [-1.482, -3.09, 16.594], [-6.898, -12.313, 16.58], [-3.054, -9.221, 16.651], [-3.332, -4.57, 17.116], [-5.63, -1.557, 17.053], [-4.911, -10.784, 16.919], [-7.211, -7.643, 16.94], [-7.112, -5.106, 18.031], [-3.249, -2.038, 18.029], [-8.664, -11.27, 17.978], [-4.837, -8.184, 17.966], [-2.89, -6.663, 18.191], [-5.196, -3.59, 18.218], [-1.335, -0.514, 18.074], [-6.731, -9.745, 18.03], [-4.807, -5.718, 19.189], [-0.961, -2.626, 19.175], [-6.325, -11.868, 19.102], [-2.479, -8.813, 19.092], [-2.84, -4.128, 19.505], [-5.128, -1.062, 19.422], [-4.38, -10.294, 19.42], [-6.703, -7.21, 19.442], [-6.903, -4.918, 20.456], [-3.044, -1.833, 20.486], [-8.417, -11.075, 20.406], [-4.582, -7.995, 20.398], [-2.667, -6.442, 20.703], [-4.987, -3.384, 20.686], [-1.096, -0.304, 20.517], [-6.503, -9.518, 20.536], [-4.758, -5.659, 21.593], [-0.946, -2.548, 21.609], [-6.266, -11.806, 21.519], [-2.455, -8.755, 21.486], [-2.795, -4.096, 21.938], [-5.073, -1.022, 21.824], [-4.329, -10.236, 21.892], [-6.683, -7.119, 21.906]]}}, {"contact_face": "(010)", "contact_strains_percent": [3.0, -6.9], "area_angstrom2": 47.4, "formula": "C45Ga20Ni36Si50", "electron_barrier_eV": 0.65, "hole_barrier_eV": 1.57, "interface_energy_J_per_m2": 1.27, "k_mesh": [4, 4, 1], "largest_force_eV_per_angstrom": 0.033, "relaxation_settled": true, "thickest_mixed_layer_angstrom": 0.0, "contact_atoms": 56, "contact_atoms_over_3.6_angstrom_from_the_semiconductors": 39, "structure_from_the_learned_potential": {"lattice_angstrom": [[3.079, 6.157, 0.0], [-6.157, 3.079, 0.0], [1.544, -0.017, 35.182]], "species": ["Ga", "Ga", "Ni", "Ni", "Ni", "Ni", "Ga", "Ga", "Ga", "Ga", "Ni", "Ni", "Ni", "Ni", "Ni", "Ni", "Si", "Si", "Si", "Si", "Si", "C", "C", "C", "C", "C", "Si", "Si", "Si", "Si", "Si", "C", "C", "C", "C", "C", "Si", "Si", "Si", "Si", "Si", "C", "C", "C", "C", "C", "Si", "Si", "Si", "Si", "Si", "C", "C", "C", "C", "C", "Si", "Si", "Si", "Si", "Si", "C", "C", "C", "C", "C", "Si", "Si", "Si", "Si", "Si", "C", "C", "C", "C", "C", "Si", "Si", "Si", "Si", "Si", "C", "C", "C", "C", "C", "Si", "Si", "Si", "Si", "Si", "C", "C", "C", "C", "C", "Si", "Si", "Si", "Si", "Si", "C", "C", "C", "C", "C", "Si", "Si", "Si", "Si", "Si", "Ni", "Ni", "Ni", "Ni", "Ni", "Ni", "Ga", "Ga", "Ga", "Ga", "Ni", "Ni", "Ni", "Ni", "Ga", "Ga", "Ga", "Ga", "Ni", "Ni", "Ni", "Ni", "Ni", "Ni", "Ga", "Ga", "Ni", "Ni", "Ni", "Ni", "Ga", "Ga", "Ga", "Ga", "Ni", "Ni", "Ni", "Ni", "Ni", "Ni"], "cartesian_positions_angstrom": [[0.001, 3.089, -14.524], [-3.076, 4.628, -14.502], [-3.831, 7.035, -14.432], [-2.322, 2.218, -14.431], [-5.488, 3.809, -14.392], [-0.666, 5.447, -14.391], [-1.538, 7.707, -13.941], [1.541, 6.165, -13.675], [-4.405, 5.917, -12.452], [-1.749, 3.336, -12.452], [-2.054, 5.713, -12.353], [-4.101, 3.539, -12.356], [-0.239, 1.479, -12.128], [0.24, 4.696, -12.126], [0.073, 7.398, -12.079], [-3.153, 8.012, -12.078], [-1.539, 7.7, -10.472], [-4.895, 4.541, -10.368], [-1.266, 4.704, -10.366], [1.566, 4.652, -10.33], [-1.566, 1.515, -10.331], [-4.616, 6.124, -9.294], [-1.542, 3.12, -9.295], [-4.632, 3.056, -9.265], [-1.526, 6.19, -9.263], [1.54, 6.162, -9.196], [-3.082, 3.102, -8.197], [-3.076, 6.143, -8.196], [-0.0, 3.082, -8.181], [-3.074, 9.224, -8.146], [-0.004, 6.177, -8.146], [-3.079, 4.622, -7.088], [-3.081, 7.678, -7.082], [0.002, 1.545, -7.082], [-0.004, 4.619, -7.082], [-3.077, 1.566, -7.084], [-1.542, 4.617, -5.991], [-4.616, 4.623, -5.991], [-1.539, 1.547, -5.99], [1.538, 4.614, -5.99], [-1.539, 7.698, -5.991], [-4.62, 3.081, -4.902], [1.539, 3.079, -4.898], [1.539, 6.159, -4.904], [-1.54, 3.082, -4.897], [-1.538, 6.158, -4.902], [0.0, 6.157, -3.81], [-3.079, 3.079, -3.81], [-3.079, 6.157, -3.81], [0.0, 0.0, -3.81], [0.0, 3.079, -3.81], [-3.079, 1.539, -2.721], [-3.079, 4.618, -2.721], [-3.079, 7.696, -2.721], [0.0, 1.539, -2.721], [0.0, 4.618, -2.721], [1.539, 4.618, -1.633], [-1.539, 1.539, -1.633], [-1.539, 4.618, -1.633], [-1.539, 7.696, -1.633], [-4.618, 4.618, -1.633], [1.539, 6.157, -0.544], [-1.539, 3.079, -0.544], [-1.539, 6.157, -0.544], [-4.618, 3.079, -0.544], [1.539, 3.079, -0.544], [-3.079, 6.157, 0.544], [0.0, 0.0, 0.544], [0.0, 3.079, 0.544], [0.0, 6.157, 0.544], [-3.079, 3.079, 0.544], [-3.079, 7.696, 1.633], [0.0, 1.539, 1.633], [0.0, 4.618, 1.633], [-3.079, 1.539, 1.633], [-3.079, 4.618, 1.633], [-1.539, 4.618, 2.721], [-1.539, 7.696, 2.721], [-4.618, 4.618, 2.721], [1.539, 4.618, 2.721], [-1.539, 1.539, 2.721], [-1.539, 6.157, 3.81], [-4.618, 3.079, 3.81], [1.539, 3.079, 3.81], [1.539, 6.157, 3.81], [-1.539, 3.079, 3.81], [-0.0, 3.071, 4.903], [0.0, 6.158, 4.894], [-3.078, 3.073, 4.895], [-3.077, 6.16, 4.903], [0.0, -0.002, 4.903], [-3.084, 4.609, 5.979], [0.005, 4.622, 5.979], [-3.079, 1.536, 5.99], [-3.064, 7.704, 6.006], [-0.014, 1.527, 6.006], [-1.539, 4.613, 7.051], [-4.617, 4.608, 7.076], [1.54, 4.62, 7.076], [-1.564, 1.527, 7.102], [-1.514, 7.7, 7.102], [-4.618, 6.153, 8.122], [-1.538, 3.082, 8.154], [-1.54, 6.144, 8.155], [-4.584, 3.078, 8.211], [1.506, 6.149, 8.212], [0.013, 3.026, 9.245], [-3.09, 6.2, 9.246], [-0.064, 5.856, 9.29], [-3.014, 3.37, 9.291], [-6.155, 3.075, 9.303], [0.256, 1.597, 10.997], [-3.332, 7.626, 11.0], [-3.153, 4.924, 11.027], [0.08, 4.297, 11.028], [-0.943, 6.532, 11.33], [-2.132, 2.691, 11.334], [-4.466, 2.712, 11.394], [1.39, 6.512, 11.393], [-4.614, 6.148, 12.569], [-1.535, 4.614, 12.862], [-0.673, 2.329, 13.281], [-2.4, 6.896, 13.283], [-3.854, 3.948, 13.319], [0.787, 5.271, 13.318], [0.004, 7.689, 13.437], [-3.075, 9.231, 13.48], [-3.089, 5.42, 15.107], [0.021, 3.802, 15.106], [-2.256, 3.194, 15.14], [-5.329, 4.682, 15.212], [-0.812, 6.026, 15.139], [-3.896, 7.618, 15.214], [-1.524, 8.442, 15.146], [1.532, 6.936, 15.147], [0.006, 7.69, 16.862], [-3.072, 9.229, 16.872], [-2.289, 6.909, 17.046], [0.759, 5.385, 17.048], [-3.826, 3.838, 17.047], [-0.778, 2.312, 17.046], [-1.534, 4.611, 17.231], [-4.612, 6.151, 17.226], [-1.545, 8.493, 18.97], [1.557, 6.885, 18.97], [-0.714, 6.26, 18.941], [-3.787, 7.757, 18.885], [-2.351, 2.96, 18.942], [-5.435, 4.542, 18.884], [-3.068, 5.363, 18.962], [0.0, 3.857, 18.962]]}, "structure_relaxed_in_r2scan": {"lattice_angstrom": [[3.079, 6.157, 0.0], [-6.157, 3.079, 0.0], [1.543, -0.013, 35.214]], "species": ["Ga", "Ga", "Ni", "Ni", "Ni", "Ni", "Ga", "Ga", "Ga", "Ga", "Ni", "Ni", "Ni", "Ni", "Ni", "Ni", "Si", "Si", "Si", "Si", "Si", "C", "C", "C", "C", "C", "Si", "Si", "Si", "Si", "Si", "C", "C", "C", "C", "C", "Si", "Si", "Si", "Si", "Si", "C", "C", "C", "C", "C", "Si", "Si", "Si", "Si", "Si", "C", "C", "C", "C", "C", "Si", "Si", "Si", "Si", "Si", "C", "C", "C", "C", "C", "Si", "Si", "Si", "Si", "Si", "C", "C", "C", "C", "C", "Si", "Si", "Si", "Si", "Si", "C", "C", "C", "C", "C", "Si", "Si", "Si", "Si", "Si", "C", "C", "C", "C", "C", "Si", "Si", "Si", "Si", "Si", "C", "C", "C", "C", "C", "Si", "Si", "Si", "Si", "Si", "Ni", "Ni", "Ni", "Ni", "Ni", "Ni", "Ga", "Ga", "Ga", "Ga", "Ni", "Ni", "Ni", "Ni", "Ga", "Ga", "Ga", "Ga", "Ni", "Ni", "Ni", "Ni", "Ni", "Ni", "Ga", "Ga", "Ni", "Ni", "Ni", "Ni", "Ga", "Ga", "Ga", "Ga", "Ni", "Ni", "Ni", "Ni", "Ni", "Ni"], "cartesian_positions_angstrom": [[0.0, 3.087, -14.544], [-3.077, 4.624, -14.51], [-3.817, 7.025, -14.445], [-2.338, 2.222, -14.445], [-5.482, 3.795, -14.369], [-0.673, 5.457, -14.369], [-1.539, 7.704, -13.91], [1.541, 6.162, -13.654], [-4.443, 5.933, -12.47], [-1.713, 3.312, -12.469], [-2.091, 5.684, -12.32], [-4.064, 3.562, -12.319], [-0.225, 1.438, -12.109], [0.226, 4.727, -12.109], [0.072, 7.39, -12.065], [-3.15, 8.012, -12.064], [-1.539, 7.699, -10.45], [-4.886, 4.544, -10.357], [-1.27, 4.697, -10.357], [1.579, 4.651, -10.323], [-1.58, 1.512, -10.323], [-4.614, 6.124, -9.294], [-1.543, 3.116, -9.293], [-4.632, 3.056, -9.256], [-1.526, 6.184, -9.256], [1.539, 6.16, -9.186], [-3.081, 3.106, -8.192], [-3.076, 6.134, -8.192], [0.0, 3.08, -8.179], [-3.077, 9.223, -8.139], [-0.002, 6.174, -8.139], [-3.078, 4.62, -7.08], [-3.079, 7.675, -7.081], [0.003, 1.546, -7.078], [-0.003, 4.615, -7.078], [-3.078, 1.564, -7.081], [-1.542, 4.616, -5.989], [-4.615, 4.622, -5.989], [-1.54, 1.546, -5.99], [1.54, 4.613, -5.99], [-1.539, 7.698, -5.992], [-4.621, 3.08, -4.901], [1.539, 3.079, -4.897], [1.539, 6.158, -4.904], [-1.539, 3.08, -4.897], [-1.537, 6.157, -4.901], [0.0, 6.157, -3.81], [-3.079, 3.079, -3.81], [-3.079, 6.157, -3.81], [0.0, 0.0, -3.81], [0.0, 3.079, -3.81], [-3.079, 1.539, -2.721], [-3.079, 4.618, -2.721], [-3.079, 7.696, -2.721], [0.0, 1.539, -2.721], [0.0, 4.618, -2.721], [1.539, 4.618, -1.633], [-1.539, 1.539, -1.633], [-1.539, 4.618, -1.633], [-1.539, 7.696, -1.633], [-4.618, 4.618, -1.633], [1.539, 6.157, -0.544], [-1.539, 3.079, -0.544], [-1.539, 6.157, -0.544], [-4.618, 3.079, -0.544], [1.539, 3.079, -0.544], [-3.079, 6.157, 0.544], [0.0, 0.0, 0.544], [0.0, 3.079, 0.544], [0.0, 6.157, 0.544], [-3.079, 3.079, 0.544], [-3.079, 7.696, 1.633], [0.0, 1.539, 1.633], [0.0, 4.618, 1.633], [-3.079, 1.539, 1.633], [-3.079, 4.618, 1.633], [-1.539, 4.618, 2.721], [-1.539, 7.696, 2.721], [-4.618, 4.618, 2.721], [1.539, 4.618, 2.721], [-1.539, 1.539, 2.721], [-1.539, 6.157, 3.81], [-4.618, 3.079, 3.81], [1.539, 3.079, 3.81], [1.539, 6.157, 3.81], [-1.539, 3.079, 3.81], [-0.001, 3.073, 4.904], [-0.0, 6.16, 4.893], [-3.078, 3.074, 4.893], [-3.077, 6.162, 4.904], [0.0, -0.0, 4.904], [-3.081, 4.61, 5.977], [0.004, 4.624, 5.977], [-3.078, 1.538, 5.979], [-3.064, 7.706, 6.004], [-0.013, 1.528, 6.004], [-1.539, 4.617, 7.047], [-4.617, 4.612, 7.072], [1.539, 4.621, 7.072], [-1.57, 1.53, 7.096], [-1.507, 7.703, 7.096], [-4.617, 6.156, 8.113], [-1.535, 3.082, 8.15], [-1.542, 6.151, 8.151], [-4.58, 3.077, 8.207], [1.503, 6.155, 8.207], [0.018, 3.027, 9.232], [-3.095, 6.205, 9.233], [-0.065, 5.87, 9.283], [-3.012, 3.361, 9.283], [-6.156, 3.076, 9.294], [0.233, 1.631, 10.993], [-3.31, 7.599, 10.995], [-3.204, 4.913, 11.011], [0.13, 4.317, 11.011], [-0.919, 6.546, 11.329], [-2.156, 2.682, 11.329], [-4.487, 2.733, 11.388], [1.412, 6.496, 11.389], [-4.616, 6.151, 12.564], [-1.535, 4.614, 12.786], [-0.684, 2.336, 13.274], [-2.392, 6.89, 13.274], [-3.845, 3.949, 13.314], [0.777, 5.274, 13.313], [0.003, 7.69, 13.43], [-3.074, 9.231, 13.476], [-3.091, 5.422, 15.092], [0.02, 3.802, 15.091], [-2.258, 3.189, 15.158], [-5.336, 4.674, 15.214], [-0.813, 6.035, 15.157], [-3.891, 7.629, 15.215], [-1.52, 8.439, 15.152], [1.528, 6.942, 15.152], [0.004, 7.69, 16.876], [-3.074, 9.23, 16.877], [-2.289, 6.911, 17.056], [0.756, 5.384, 17.049], [-3.826, 3.84, 17.049], [-0.78, 2.312, 17.057], [-1.535, 4.612, 17.238], [-4.613, 6.151, 17.235], [-1.554, 8.502, 19.005], [1.563, 6.878, 19.004], [-0.714, 6.261, 18.943], [-3.8, 7.745, 18.901], [-2.356, 2.962, 18.944], [-5.426, 4.557, 18.901], [-3.064, 5.353, 18.969], [-0.006, 3.87, 18.969]]}}, {"contact_face": "(110)", "contact_strains_percent": [4.4, -1.8], "area_angstrom2": 56.9, "formula": "C54Ga27Ni49Si60", "electron_barrier_eV": 0.75, "hole_barrier_eV": 1.47, "interface_energy_J_per_m2": 1.61, "rough_electron_barriers_at_the_semiconductors_upper_and_lower_faces_from_the_field_in_its_middle_eV": [0.68, 0.83], "k_mesh": [4, 4, 1], "largest_force_eV_per_angstrom": 0.058, "relaxation_settled": true, "thickest_mixed_layer_angstrom": 0.0, "contact_atoms": 76, "contact_atoms_over_3.6_angstrom_from_the_semiconductors": 54, "structure_from_the_learned_potential": {"lattice_angstrom": [[6.157, 0.0, 0.0], [0.0, 9.236, 0.0], [0.519, -0.815, 37.425]], "species": ["Ni", "Ni", "Ga", "Ni", "Ga", "Ga", "Ni", "Ga", "Ga", "Ga", "Ni", "Ni", "Ni", "Ni", "Ni", "Ni", "Ni", "Si", "Si", "Si", "Si", "Si", "Si", "C", "C", "C", "C", "C", "C", "Si", "Si", "Si", "Si", "Si", "Si", "C", "C", "C", "C", "C", "C", "Si", "Si", "Si", "Si", "Si", "Si", "C", "C", "C", "C", "C", "C", "Si", "Si", "Si", "Si", "Si", "Si", "C", "C", "C", "C", "C", "C", "Si", "Si", "Si", "Si", "Si", "Si", "C", "C", "C", "C", "C", "C", "Si", "Si", "Si", "Si", "Si", "Si", "C", "C", "C", "C", "C", "C", "Si", "Si", "Si", "Si", "Si", "Si", "C", "C", "C", "C", "C", "C", "Si", "Si", "Si", "Si", "Si", "Si", "C", "C", "C", "C", "C", "C", "Si", "Si", "Si", "Si", "Si", "Si", "C", "C", "C", "C", "C", "C", "Si", "Si", "Si", "Si", "Si", "Si", "Ni", "Ni", "Ni", "Ni", "Ni", "Ni", "Ni", "Ni", "Ga", "Ga", "Ga", "Ga", "Ga", "Ga", "Ni", "Ni", "Ni", "Ni", "Ni", "Ni", "Ga", "Ga", "Ga", "Ni", "Ni", "Ni", "Ni", "Ni", "Ni", "Ga", "Ga", "Ga", "Ni", "Ni", "Ni", "Ga", "Ga", "Ga", "Ni", "Ni", "Ni", "Ni", "Ni", "Ni", "Ga", "Ga", "Ga", "Ni", "Ni", "Ni", "Ni", "Ni", "Ni", "Ga", "Ga", "Ga", "Ni", "Ni", "Ni"], "cartesian_positions_angstrom": [[3.228, 1.521, -14.435], [1.071, 4.656, -14.381], [3.049, 6.231, -14.28], [5.279, 7.583, -14.24], [5.355, 2.955, -14.231], [1.235, 9.223, -13.989], [4.849, 5.178, -13.354], [1.959, 2.942, -13.018], [4.528, 0.203, -12.974], [0.786, 6.341, -12.732], [4.174, 2.884, -12.219], [3.044, 7.601, -12.13], [2.51, 0.89, -12.059], [2.807, 4.954, -12.095], [0.096, 1.622, -12.052], [0.21, 8.361, -11.914], [0.2, 4.147, -11.963], [4.602, 4.586, -10.516], [4.64, 7.723, -10.459], [1.637, 7.74, -10.349], [4.618, 1.548, -10.406], [1.548, 4.617, -10.297], [1.442, 1.521, -10.269], [4.641, 6.155, -9.354], [4.603, 9.238, -9.284], [1.55, 6.179, -9.254], [4.592, 3.087, -9.273], [1.543, 3.077, -9.214], [1.539, 9.233, -9.181], [3.112, 6.162, -8.204], [6.149, 6.165, -8.202], [6.13, 3.086, -8.169], [6.134, 9.231, -8.158], [3.092, 0.008, -8.152], [3.091, 3.078, -8.157], [3.088, 4.631, -7.09], [6.15, 4.632, -7.092], [3.093, 7.691, -7.087], [6.141, 7.688, -7.083], [6.142, 1.544, -7.078], [3.086, 1.544, -7.064], [1.539, 7.692, -6.003], [1.54, 4.626, -6.002], [4.619, 4.626, -5.99], [1.535, 1.542, -5.993], [4.617, 7.692, -5.983], [4.617, 1.543, -5.977], [1.538, 3.084, -4.906], [1.539, 6.16, -4.904], [1.538, -0.002, -4.906], [4.618, 3.085, -4.896], [4.617, 6.157, -4.894], [4.618, -0.001, -4.895], [3.079, 0.0, -3.81], [3.079, 3.079, -3.81], [3.079, 6.157, -3.81], [6.157, 0.0, -3.81], [6.157, 3.079, -3.81], [6.157, 6.157, -3.81], [3.079, 1.539, -2.721], [3.079, 4.618, -2.721], [3.079, 7.696, -2.721], [6.157, 1.539, -2.721], [6.157, 4.618, -2.721], [6.157, 7.696, -2.721], [4.618, 7.696, -1.633], [4.618, 1.539, -1.633], [4.618, 4.618, -1.633], [1.539, 7.696, -1.633], [1.539, 1.539, -1.633], [1.539, 4.618, -1.633], [4.618, 0.0, -0.544], [4.618, 3.079, -0.544], [4.618, 6.157, -0.544], [1.539, 0.0, -0.544], [1.539, 3.079, -0.544], [1.539, 6.157, -0.544], [0.0, 6.157, 0.544], [0.0, 0.0, 0.544], [0.0, 3.079, 0.544], [3.079, 6.157, 0.544], [3.079, 0.0, 0.544], [3.079, 3.079, 0.544], [0.0, 7.696, 1.633], [0.0, 1.539, 1.633], [0.0, 4.618, 1.633], [3.079, 7.696, 1.633], [3.079, 1.539, 1.633], [3.079, 4.618, 1.633], [1.539, 4.618, 2.721], [1.539, 7.696, 2.721], [1.539, 1.539, 2.721], [4.618, 4.618, 2.721], [4.618, 7.696, 2.721], [4.618, 1.539, 2.721], [1.539, 6.157, 3.81], [1.539, 0.0, 3.81], [1.539, 3.079, 3.81], [4.618, 6.157, 3.81], [4.618, 0.0, 3.81], [4.618, 3.079, 3.81], [3.079, 3.074, 4.896], [3.079, 6.16, 4.902], [3.08, -0.003, 4.9], [6.157, 3.078, 4.9], [6.157, 6.152, 4.902], [6.157, 0.001, 4.895], [3.074, 4.613, 5.982], [0.004, 7.697, 5.983], [3.086, 1.536, 5.989], [6.149, 1.539, 5.988], [3.078, 7.7, 6.004], [6.156, 4.61, 6.004], [1.539, 1.536, 7.058], [4.6, 4.599, 7.077], [4.637, 7.71, 7.077], [1.553, 4.611, 7.086], [1.525, 7.697, 7.087], [4.618, 1.536, 7.095], [4.621, 6.155, 8.112], [1.551, 3.064, 8.15], [1.524, 0.008, 8.15], [1.541, 6.154, 8.198], [4.597, 3.074, 8.203], [4.638, -0.002, 8.204], [3.122, 6.306, 9.242], [6.121, 5.994, 9.24], [3.052, 9.211, 9.265], [0.027, 3.093, 9.271], [3.052, 2.9, 9.316], [0.025, 0.164, 9.327], [3.228, 7.781, 10.992], [5.995, 4.527, 10.999], [6.104, 1.834, 11.076], [3.078, 1.22, 11.071], [5.615, 6.992, 11.098], [3.618, 5.315, 11.112], [1.95, 3.509, 11.163], [1.115, 8.782, 11.184], [1.531, 6.111, 11.838], [4.184, 3.196, 11.888], [5.041, 9.069, 11.967], [0.585, 3.058, 13.146], [2.533, 0.02, 13.154], [4.66, 6.119, 13.139], [2.637, 4.553, 13.37], [0.506, 7.675, 13.366], [4.62, 1.546, 13.432], [0.387, 5.212, 14.378], [2.414, 2.136, 14.422], [4.442, 8.284, 14.381], [4.434, 3.65, 14.721], [0.303, 0.56, 14.654], [2.361, 6.712, 14.628], [4.41, 5.95, 15.656], [0.317, 2.852, 15.682], [2.351, 9.008, 15.669], [2.366, 4.397, 15.782], [4.42, 1.316, 15.803], [0.304, 7.476, 15.77], [0.315, 5.173, 16.817], [2.38, 2.095, 16.838], [4.42, 8.26, 16.823], [4.378, 3.597, 17.144], [0.278, 0.516, 17.114], [2.312, 6.688, 17.088], [4.17, 5.747, 18.178], [0.081, 2.649, 18.212], [2.134, 8.809, 18.214], [2.13, 4.199, 18.219], [4.197, 1.114, 18.225], [0.062, 7.277, 18.21], [6.012, 4.781, 19.298], [1.945, 1.706, 19.292], [3.988, 7.871, 19.314], [3.93, 3.212, 19.647], [6.01, 0.118, 19.616], [1.85, 6.302, 19.567], [3.899, 5.552, 20.666], [6.006, 2.428, 20.729], [1.916, 8.604, 20.765], [1.875, 4.013, 20.653], [3.976, 0.901, 20.638], [5.97, 7.048, 20.667], [5.938, 4.755, 21.724], [1.928, 1.688, 21.698], [3.969, 7.81, 21.782], [3.893, 3.183, 22.12], [6.015, -0.011, 22.083], [1.781, 6.349, 21.999]]}, "structure_relaxed_in_r2scan": {"lattice_angstrom": [[6.157, 0.0, 0.0], [0.0, 9.236, 0.0], [0.5, -0.849, 37.431]], "species": ["Ni", "Ni", "Ga", "Ni", "Ga", "Ga", "Ni", "Ga", "Ga", "Ga", "Ni", "Ni", "Ni", "Ni", "Ni", "Ni", "Ni", "Si", "Si", "Si", "Si", "Si", "Si", "C", "C", "C", "C", "C", "C", "Si", "Si", "Si", "Si", "Si", "Si", "C", "C", "C", "C", "C", "C", "Si", "Si", "Si", "Si", "Si", "Si", "C", "C", "C", "C", "C", "C", "Si", "Si", "Si", "Si", "Si", "Si", "C", "C", "C", "C", "C", "C", "Si", "Si", "Si", "Si", "Si", "Si", "C", "C", "C", "C", "C", "C", "Si", "Si", "Si", "Si", "Si", "Si", "C", "C", "C", "C", "C", "C", "Si", "Si", "Si", "Si", "Si", "Si", "C", "C", "C", "C", "C", "C", "Si", "Si", "Si", "Si", "Si", "Si", "C", "C", "C", "C", "C", "C", "Si", "Si", "Si", "Si", "Si", "Si", "C", "C", "C", "C", "C", "C", "Si", "Si", "Si", "Si", "Si", "Si", "Ni", "Ni", "Ni", "Ni", "Ni", "Ni", "Ni", "Ni", "Ga", "Ga", "Ga", "Ga", "Ga", "Ga", "Ni", "Ni", "Ni", "Ni", "Ni", "Ni", "Ga", "Ga", "Ga", "Ni", "Ni", "Ni", "Ni", "Ni", "Ni", "Ga", "Ga", "Ga", "Ni", "Ni", "Ni", "Ga", "Ga", "Ga", "Ni", "Ni", "Ni", "Ni", "Ni", "Ni", "Ga", "Ga", "Ga", "Ni", "Ni", "Ni", "Ni", "Ni", "Ni", "Ga", "Ga", "Ga", "Ni", "Ni", "Ni"], "cartesian_positions_angstrom": [[3.231, 1.542, -14.467], [1.079, 4.668, -14.406], [3.048, 6.232, -14.263], [5.3, 7.601, -14.252], [5.353, 2.971, -14.22], [1.232, 9.25, -13.969], [4.875, 5.223, -13.354], [1.976, 2.957, -13.026], [4.527, 0.218, -12.994], [0.808, 6.33, -12.71], [4.195, 2.88, -12.218], [3.068, 7.607, -12.138], [2.528, 0.907, -12.067], [2.825, 4.957, -12.092], [0.108, 1.592, -12.077], [0.179, 8.338, -11.902], [0.187, 4.124, -11.965], [4.599, 4.58, -10.488], [4.634, 7.719, -10.443], [1.625, 7.73, -10.349], [4.602, 1.546, -10.403], [1.549, 4.616, -10.298], [1.466, 1.511, -10.271], [4.635, 6.151, -9.35], [4.604, 9.241, -9.282], [1.549, 6.173, -9.258], [4.59, 3.078, -9.265], [1.538, 3.07, -9.226], [1.54, 9.227, -9.183], [3.105, 6.158, -8.202], [6.148, 6.162, -8.2], [6.131, 3.082, -8.17], [6.134, 9.227, -8.158], [3.092, 0.007, -8.148], [3.086, 3.072, -8.153], [3.086, 4.626, -7.09], [6.15, 4.627, -7.093], [3.092, 7.688, -7.086], [6.141, 7.686, -7.082], [6.145, 1.54, -7.079], [3.085, 1.541, -7.06], [1.539, 7.691, -6.002], [1.539, 4.624, -6.001], [4.618, 4.623, -5.991], [1.535, 1.54, -5.99], [4.616, 7.69, -5.983], [4.618, 1.541, -5.977], [1.538, 3.083, -4.905], [1.539, 6.158, -4.904], [1.538, -0.004, -4.906], [4.619, 3.083, -4.898], [4.617, 6.155, -4.895], [4.618, -0.002, -4.896], [3.079, 0.0, -3.81], [3.079, 3.079, -3.81], [3.079, 6.157, -3.81], [6.157, 0.0, -3.81], [6.157, 3.079, -3.81], [6.157, 6.157, -3.81], [3.079, 1.539, -2.721], [3.079, 4.618, -2.721], [3.079, 7.696, -2.721], [6.157, 1.539, -2.721], [6.157, 4.618, -2.721], [6.157, 7.696, -2.721], [4.618, 7.696, -1.633], [4.618, 1.539, -1.633], [4.618, 4.618, -1.633], [1.539, 7.696, -1.633], [1.539, 1.539, -1.633], [1.539, 4.618, -1.633], [4.618, 0.0, -0.544], [4.618, 3.079, -0.544], [4.618, 6.157, -0.544], [1.539, 0.0, -0.544], [1.539, 3.079, -0.544], [1.539, 6.157, -0.544], [0.0, 6.157, 0.544], [0.0, 0.0, 0.544], [0.0, 3.079, 0.544], [3.079, 6.157, 0.544], [3.079, 0.0, 0.544], [3.079, 3.079, 0.544], [0.0, 7.696, 1.633], [0.0, 1.539, 1.633], [0.0, 4.618, 1.633], [3.079, 7.696, 1.633], [3.079, 1.539, 1.633], [3.079, 4.618, 1.633], [1.539, 4.618, 2.721], [1.539, 7.696, 2.721], [1.539, 1.539, 2.721], [4.618, 4.618, 2.721], [4.618, 7.696, 2.721], [4.618, 1.539, 2.721], [1.539, 6.157, 3.81], [1.539, 0.0, 3.81], [1.539, 3.079, 3.81], [4.618, 6.157, 3.81], [4.618, 0.0, 3.81], [4.618, 3.079, 3.81], [3.08, 3.079, 4.896], [3.08, 6.165, 4.905], [3.08, -0.0, 4.902], [6.157, 3.083, 4.901], [6.156, 6.156, 4.904], [6.157, 0.003, 4.896], [3.077, 4.619, 5.982], [0.005, 7.703, 5.983], [3.091, 1.54, 5.985], [6.15, 1.542, 5.986], [3.079, 7.706, 6.008], [6.16, 4.616, 6.003], [1.543, 1.543, 7.05], [4.603, 4.609, 7.076], [4.64, 7.714, 7.082], [1.557, 4.62, 7.087], [1.524, 7.704, 7.092], [4.62, 1.542, 7.096], [4.624, 6.162, 8.119], [1.556, 3.069, 8.137], [1.53, 0.021, 8.148], [1.542, 6.163, 8.204], [4.604, 3.082, 8.203], [4.641, 0.006, 8.214], [3.125, 6.292, 9.254], [6.122, 5.999, 9.248], [3.05, 9.225, 9.269], [0.041, 3.082, 9.263], [3.054, 2.91, 9.295], [0.033, 0.215, 9.31], [3.216, 7.794, 11.036], [5.996, 4.523, 11.027], [6.116, 1.85, 11.096], [3.053, 1.239, 11.083], [5.606, 6.964, 11.128], [3.624, 5.339, 11.14], [1.968, 3.549, 11.124], [1.094, 8.74, 11.141], [1.529, 6.087, 11.876], [4.176, 3.205, 11.897], [5.054, 9.072, 11.952], [0.611, 3.05, 13.117], [2.507, 0.011, 13.132], [4.66, 6.093, 13.149], [2.628, 4.519, 13.403], [0.527, 7.672, 13.4], [4.604, 1.535, 13.428], [0.368, 5.177, 14.361], [2.388, 2.107, 14.423], [4.414, 8.269, 14.345], [4.413, 3.617, 14.72], [0.272, 0.545, 14.656], [2.342, 6.673, 14.635], [4.386, 5.917, 15.652], [0.294, 2.829, 15.671], [2.321, 8.975, 15.655], [2.345, 4.369, 15.797], [4.396, 1.289, 15.797], [0.278, 7.446, 15.771], [0.306, 5.162, 16.802], [2.368, 2.081, 16.827], [4.411, 8.251, 16.798], [4.374, 3.589, 17.141], [0.272, 0.505, 17.11], [2.303, 6.679, 17.084], [4.166, 5.747, 18.176], [0.077, 2.642, 18.214], [2.129, 8.805, 18.211], [2.126, 4.198, 18.221], [4.194, 1.11, 18.217], [0.063, 7.275, 18.207], [6.005, 4.779, 19.298], [1.946, 1.709, 19.29], [3.984, 7.874, 19.313], [3.926, 3.21, 19.655], [6.01, 0.107, 19.63], [1.849, 6.302, 19.583], [3.908, 5.555, 20.674], [6.012, 2.433, 20.736], [1.932, 8.617, 20.766], [1.877, 4.024, 20.654], [3.986, 0.907, 20.628], [5.983, 7.056, 20.661], [5.948, 4.762, 21.73], [1.929, 1.693, 21.696], [3.978, 7.805, 21.787], [3.895, 3.176, 22.112], [6.024, -0.021, 22.093], [1.801, 6.359, 22.012]]}}], "notes_on_the_results": {"notes": ["the search could add or remove atoms at the chemical potentials given, as if from a reservoir, and the interface energy includes what that gained; had the two crystals been their only source, with pure elements left over, the same cells would give 1.87 J/m², or less if those elements reacted in turn"]}, "run_times": ["structure search with the learned potential PET-MAD, 3 runs (151 to 255 atoms): 872 to 2,299 s each on 16 vCPUs (AMD EPYC, Intel Xeon).", "r²SCAN relaxation in our DFT code, 3 runs (151 to 255 atoms): 83 to 186 s each on 16 vCPUs (AMD EPYC, Intel Xeon).", "r²SCAN single point in our DFT code (255 atoms): 3,086 s on 16 vCPUs (Intel Xeon).", "r²SCAN single point in our DFT code, 2 runs (151 to 190 atoms): 109 to 192 s each on 16 vCPUs (AMD EPYC)."]}